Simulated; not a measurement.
{"formula": "Sr0.619Ba0.381TiO3", "space_group": "Pm-3m", "property": "random alloy", "of": {"alloy": "Sr1-xBaxTiO3", "x": 0.381}, "method": {"name": "r²SCAN on a special quasirandom cell of 105 atoms, at 0 K and without the entropy of mixing; the gap is HSE06's without spin–orbit coupling, self-consistent on one k-point, plus what a dense mesh adds in the end members, and with degenerate band edges averaged", "program": "The DFT code, and icet 4.0 for the arrangement", "known_error": "We have no test on such alloys, and in our tests on seven alloys with a gap and no moments, whose interaction parameters were between 0 and 0.25 eV, those lay 0.03 eV from measured or fitted values on average, usually above."}, "notes": ["The distances are means over each shared site's 12 nearest atoms in the structure that is given, and leave out any bond that the cell has formed since.", "Our list of phases has no other structure of this formula, so none was compared."], "caution": "Some of these results are doubtful; see the notes after them.", "values": {"band_gap_eV": null, "end_members_gaps_in_this_structure_eV": {"SrTiO3": 3.34, "BaTiO3": 3.22}, "mixing_energy_meV_per_atom": 1.4, "interaction_parameter_eV_per_shared_site": 0.03, "formation_energy_eV_per_atom": -3.431, "density_g_per_cm3": 5.44, "volume_Å3_per_atom": 12.35, "volume_above_vegards_law_percent": 0.9, "mean_lengths_of_the_given_structures_bonds_Å": {"Sr–O": 2.78, "Ba–O": 2.82}}, "structure": {"cell": {"a": 3.952}, "sites": [[{"Sr": 0.619, "Ba": 0.381}, "1a", 0, 0, 0], ["Ti", "1b", 0.5, 0.5, 0.5], ["O", "3c", 0, 0.5, 0.5]], "relaxed_in": "r²SCAN", "starting_structure": "one between the relaxed SrTiO3 and BaTiO3, both begun in the structure of SrTiO3, which is a measured one from the Crystallography Open Database"}, "ground_state": {"method": "r²SCAN", "program": "dft", "energy_above_hull_meV_per_atom": 5}, "notes_on_the_results": {"notes": ["The cell didn't keep the structure that is given, since the atoms of one kind of site moved 0.09 Å together, so its values are those of a distorted form.", "Its gap in HSE06 has no value. Taken as they stand, this cell's levels give 3.70 eV, but that is 0.4 eV above the line between the end members' gaps, which may come from a distortion that they weren't free to make, or from so small a cell's lack of the clusters that would narrow it.", "By a learned potential, BaTiO3 would distort in this structure and gain 8 meV per atom. Its energy and volume leave that out, while the alloy's cell was free to distort, so the mixing energy may be too low, and the departure from Vegard's law may be the distortion's.", "Among measured and predicted phases the hull is of SrTiO3 (I4/mcm) and BaTiO3 (R3m), and lies 4 meV per atom below the end members in this structure, from which the mixing energy is taken.", "The structure is the supercell's average, in SrTiO3's symmetry, and the atoms lie up to 0.12 Å from its sites. A learned potential took the relaxation's first steps, and DFT finished it.", "The formation energy is relative to fcc Sr (ferromagnetic in r²SCAN, unlike the real metal; the moments lower it by about 8 meV per atom), bcc Ba, ω-Ti (lower in r²SCAN than its usual form) and O₂ molecules."]}, "run_times": {"this_property": ["r²SCAN single point, 6 runs (5 atoms): from 2 s (686 k-points) to 12 s (128 k-points, spin-polarised) on 4 vCPUs (Intel Xeon), summing to 33 s.", "r²SCAN relaxation, 2 runs (5 atoms, 128 k-points, 3 steps): 3 to 11 s each on 4 vCPUs (Intel Xeon).", "r²SCAN relaxation (105 atoms, 2×2×2 k-mesh, 5 steps): 9.2 min on 16 vCPUs (AMD EPYC).", "r²SCAN single point with band energies, 6 runs (5 atoms): from 2 s to 7 s (both of those: 128 k-points, bands at 44 k-points) on 4 vCPUs (Intel Xeon), summing to 20 s.", "r²SCAN single point with band energies (105 atoms, 1 k-point, bands at 2 k-points): 79 s on 16 vCPUs (Intel Xeon).", "The learned potential PET-MAD, first guess at the structure, which DFT may not use (5 atoms): 12 s on 4 vCPUs (AMD EPYC).", "The learned potential PET-MAD, relaxations of the shaken end members, with the choice of their supercell (105 atoms): 7.1 min on 4 vCPUs (AMD EPYC).", "HSE06 single point with band energies, 4 runs (5 atoms, bands at 2 k-points): from 5 s (128 k-points) to 10 s (21 k-points) on 16 vCPUs (Intel Xeon), summing to 29 s.", "icet and the learned potential PET-MAD, search for a special quasirandom structure, and its relaxation to start DFT from (105 atoms): 1.9 min on 4 vCPUs (Intel Xeon).", "r²SCAN+SOC single point with band energies, 2 runs (5 atoms, 21 k-points, bands at 2 k-points): 7 to 8 s each on 4 vCPUs (Intel Xeon).", "HSE06 single point with unfolded bands (105 atoms, 1 k-point, bands at 2 k-points): 19 min on 16 vCPUs (AMD EPYC).", "Together these used 8.8 vCPU-hours.", "Its runs, timed or not, include those on its pure end members."]}}